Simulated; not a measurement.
{"formula": "LiZrSe2", "space_group": "P-3m1", "property": "Bader charges", "method": {"name": "r²SCAN, with Bader's analysis of the density", "program": "our DFT code", "known_error": "In our tests on over 100 crystals, our DFT code's and VASP's mean charges of an element differed by 0.01 e in the median, and by about 0.3 e at most, in perchlorates, where our DFT code's match a calculation with all the electrons."}, "notes": ["A Bader charge is not an oxidation state: in a salt it's usually smaller, and in an alloy it also counts how the atoms share the space.", "Our own script averages the atoms' charges, and gives any maximum of the density on a bond between two like atoms of a non-metal or metalloid to those atoms.", "Electrons between the atoms, as in an electride, count as an atom's unless the density has a maximum there.", "The remaining notes are on the crystal's structure and ground state.", "A real form can lie above another if it is made at high pressure or temperature. DFT can also misrank two forms, as r²SCAN puts rutile above anatase, and hcp Co above bcc."], "values": {"mean_charges_e": {"Li": 0.89, "Zr": 1.8, "Se": -1.35}, "mean_basin_volumes_Å3": {"Li": 3.7, "Zr": 14.3, "Se": 31.5}}, "structure": {"cell": {"a": 3.744, "c": 6.665}, "sites": [["Li", "1a", 0, 0, 0], ["Zr", "1b", 0, 0, 0.5], ["Se", "2d", "1/3", "2/3", 0.2495]], "relaxed_in": "r²SCAN", "starting_structure": "a calculated one from the Materials Project"}, "ground_state": {"method": "r²SCAN", "program": "our DFT code", "energy_above_hull_meV_per_atom": 15, "magnetic_order": "none"}, "notes_on_the_results": {"notes": ["The remaining notes are on the crystal's structure and ground state.", "The crystal lies 15 meV per atom above another structure of this formula, one from Alexandria in space group P6_3/mmc."]}, "run_times": {"this_property": ["Our DFT code, r²SCAN single point with Bader charges (4 atoms, 3,000 k-points): 16 s on 4 vCPUs (AMD EPYC)."]}}